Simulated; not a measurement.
{"formula": "TiCoIrZn", "space_group": "F-43m", "property": "relaxed structure and formation energy", "method": {"name": "r²SCAN", "program": "dft", "known_error": "On magnetic metals in our tests, it missed measured formation enthalpies by 0.08 eV per atom and volumes by 2% on average. Its competing phases and elements may have used any of our builds. Put on one zero, their energies agreed within 0.13 meV per atom in nine of ten, but about one magnetic run in fifty ended in another state."}, "notes": ["A learned potential took the relaxation's first steps, and DFT finished it. No distortion of lower symmetry was looked for, except any that an order of spins or orbitals brings, so the crystal may be unstable against one.", "In our tests the cohesive energies of 22 transition metals missed by 0.4 eV per atom on average, and a compound carries its elements' errors in proportion.", "The states at the Fermi level are averaged over about 0.1 eV.", "Our list of phases has no other structure of this formula, so none was compared.", "r²SCAN puts the magnetic metals Cr, Fe and Co too low in energy beside many of their compounds, so one that has been made can seem unstable, most of all where that element is among its competing phases. In our tests, the formation energies of CoSb, Co₂P, Zr₂Co, HfCo₂, FeGe, FeSi and Cr₃Si lay about 0.1 to 0.2 eV per atom above measured ones, but those of Pt's alloys with Cr or Fe (CrPt₃, FePt, FePt₃ and Fe₃Pt) lay about as far below.", "r²SCAN can give a metal moments that are too large, or that the real one lacks, and can choose the wrong order."], "caution": "Some of these results are doubtful; see the notes after them.", "values": {"formation_energy_eV_per_atom": -0.549, "energy_above_hull_meV_per_atom": 0, "cohesive_energy_eV_per_atom": 5.05, "band_gap_eV": 0.0, "states_at_fermi_level_per_eV_per_atom": 0.27, "unenhanced_sommerfeld_coefficient_mJ_per_K2_per_mol_of_atoms": 0.63, "density_g_per_cm3": 11.39, "volume_Å3_per_atom": 13.28, "magnetic_order": "antiferromagnetic", "kind_of_order_is_decided_in_this_method": true, "net_moment_μB_per_formula_unit": 0.0, "formation_energy_with_spin_orbit_eV_per_atom": -0.542, "band_gap_with_spin_orbit_eV": 0.0, "states_at_fermi_level_with_spin_orbit_per_eV_per_atom": 0.27, "dimensions_of_bonding": 3, "is_polar": false, "nearest_neighbours_Å": {"Co–Zn": 2.58, "Ir–Zn": 2.58, "Ti–Co": 2.58}, "neighbours": {"Ti": "4 Co at 2.58 Å, 4 Ir at 2.58 Å and 6 Zn at 2.98 Å", "Co": "4 Ti at 2.58 Å, 4 Zn at 2.58 Å and 6 Ir at 2.98 Å", "Ir": "4 Zn at 2.58 Å, 4 Ti at 2.58 Å and 6 Co at 2.98 Å", "Zn": "4 Co at 2.58 Å, 4 Ir at 2.58 Å and 6 Ti at 2.98 Å"}, "lowest_mixture_of_other_formulas": [{"formula": "TiCo2Zn", "space_group": "Fm-3m", "share_of_atoms": 0.5, "formation_energy_eV_per_atom": -0.288, "structure_is_from": "the Materials Project"}, {"formula": "TiIr2Zn", "space_group": "Fm-3m", "share_of_atoms": 0.5, "formation_energy_eV_per_atom": -0.801, "structure_is_from": "the Materials Project"}], "energy_above_that_mixture_meV_per_atom": -4}, "structure": {"cell": {"a": 5.968}, "sites": [["Ti", "4a", 0, 0, 0], ["Co", "4c", 0.25, 0.25, 0.25], ["Ir", "4d", 0.75, 0.75, 0.75], ["Zn", "4b", 0.5, 0.5, 0.5]], "relaxed_in": "r²SCAN", "before_relaxation": {"source": "a calculated one from the Open Quantum Materials Database", "space_group": "F-43m", "cell": {"a": 5.981}, "sites": [["Ti", "4a", 0, 0, 0], ["Co", "4c", 0.25, 0.25, 0.25], ["Ir", "4d", 0.75, 0.75, 0.75], ["Zn", "4b", 0.5, 0.5, 0.5]]}}, "notes_on_the_results": {"notes": ["The values with spin–orbit coupling rest on a further run, with no atom moved and the spins started along c. All the others leave it out. The coupling's change in the states at the Fermi level is only rough, above all near a band's edge, since its tetrahedra aren't corrected for the bands' curvature.", "The hull is built from a list of measured and predicted phases of these elements, in the same method. Most of those were relaxed by a learned potential and then loosely by DFT, which in a few left the potential's cell as it was. Where a further search of such a phase's structure and magnetic order ended lower and lowers the hull, that result counts.", "The formation energy is relative to ω-Ti (lower in r²SCAN than its usual form), ferromagnetic fcc Co (lower in r²SCAN than its usual form), fcc Ir and hcp Zn.", "The relaxed crystal is itself among the listed phases, one from Alexandria.", "In its magnetic order, a distortion strains the crystal by up to 0.7%, which is averaged out in the structure that is given.", "It has no gap, as the valence and conduction bands overlap, by at least 0.57 eV.", "With spin–orbit coupling it has no gap, as the valence and conduction bands overlap by at least 0.53 eV. Without it there is none, as they overlap by at least 0.57 eV. The two overlaps come from different k-points, so a change in them needn't all be the coupling's."]}, "run_times": {"relaxation_and_ground_state": ["The learned potential PET-OMat, first guess at the structure, which DFT may not use (4 atoms): 10 s on 4 vCPUs (AMD EPYC).", "r²SCAN single point, 5 runs: from 5 s (4 atoms, 1,024 k-points, light settings) to 26 s (8 atoms, 512 k-points, spin-polarised, light settings) on 4 vCPUs (AMD EPYC), summing to 65 s.", "r²SCAN single point, 4 runs (spin-polarised): from 10 s (16 atoms, 256 k-points, light settings) to 59 s (16 atoms, 1,024 k-points) on 16 vCPUs (AMD EPYC), summing to 2.1 min.", "r²SCAN relaxation (4 atoms, 9×9×9 k-mesh, spin-polarised, 4 steps): 14 s on 4 vCPUs (AMD EPYC).", "r²SCAN relaxation, 3 runs (spin-polarised): from 14 s (4 atoms, 16×16×16 k-mesh, 5 steps) to 37 s (8 atoms, 2,048 k-points, 4 steps) on 16 vCPUs (AMD EPYC), summing to 83 s.", "r²SCAN single point with band energies, 3 runs (16 atoms, 1,024 k-points, spin-polarised): from 49 s (bands at 14 k-points) to 1.8 min (bands at 304 k-points) on 16 vCPUs (AMD EPYC), summing to 3.8 min.", "r²SCAN single point with density of states (16 atoms, 5×5×5 k-mesh, 10×10×10 k-mesh for the density of states, spin-polarised): 34 s on 16 vCPUs (AMD EPYC).", "r²SCAN+SOC single point with density of states (16 atoms, 5×5×5 k-mesh, 10×10×10 k-mesh for the density of states): 65 s on 16 vCPUs (AMD EPYC).", "r²SCAN+SOC single point with band energies (16 atoms, 5×5×5 k-mesh, bands at 10 k-points): 31 s on 16 vCPUs (AMD EPYC).", "Together these used 2.6 vCPU-hours."]}}